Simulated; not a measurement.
{"formula": "CsGeAsCl6", "space_group": "P312", "property": "relaxed structure and formation energy", "method": {"name": "r²SCAN+rVV10", "program": "dft"}, "notes": ["The hull is built from a list of measured and predicted phases of these elements, in the same method. Most of those were relaxed by a learned potential and then loosely by DFT, which in a few left the potential's cell as it was.", "Our list of phases has no other structure of this formula, so none was compared.", "The gap of a halide in r²SCAN+rVV10 is typically 25 to 35% too narrow, by our tests."], "values": {"formation_energy_eV_per_atom": -1.178, "energy_above_hull_meV_per_atom": 156, "cohesive_energy_eV_per_atom": 2.93, "band_gap_eV": 3.2, "gap_is_direct": false, "least_direct_gap_eV": 3.26, "density_g_per_cm3": 2.76, "volume_Å3_per_atom": 33.02, "magnetic_order": "none", "dimensions_of_bonding": 3, "is_polar": false, "nearest_neighbours_Å": {"As–Cl": 2.51, "Ge–Cl": 2.66, "Cs–Cl": 3.42}, "neighbours": {"Cs": "6 Cl at 3.42 Å [CsCl₆ octahedron, angles 76 to 106°]", "Ge": "6 Cl at 2.66 Å [GeCl₆ octahedron, angles 81 to 96°]", "As": "6 Cl at 2.51 Å [AsCl₆ octahedron, angles 87 to 96°]", "Cl": "1 As at 2.51 Å, 1 Ge at 2.66 Å (As–Cl–Ge 96°) and 1 Cs at 3.42 Å"}, "lowest_mixture_of_other_formulas": [{"formula": "GeCl4", "space_group": "P2_1/c", "share_of_atoms": 0.417, "formation_energy_eV_per_atom": -1.155, "structure_is_from": "the Materials Project"}, {"formula": "Cs3As2Cl9", "space_group": "P-3m1", "share_of_atoms": 0.259, "formation_energy_eV_per_atom": -1.607, "structure_is_from": "the Materials Project"}, {"formula": "Cs2GeCl6", "space_group": "Fm-3m", "share_of_atoms": 0.25, "formation_energy_eV_per_atom": -1.744, "structure_is_from": "the Materials Project"}, {"formula": "As", "share_of_atoms": 0.074}], "energy_above_that_mixture_meV_per_atom": 156}, "structure": {"cell": {"a": 6.649, "c": 7.763}, "sites": [["Cs", "1a", 0, 0, 0], ["Ge", "1d", "1/3", "2/3", 0.5], ["As", "1f", "2/3", "1/3", 0.5], ["Cl", "6l", 0.3748, 0.018, 0.6906]], "relaxed_in": "r²SCAN+rVV10", "before_relaxation": {"source": "a guess, made by putting other elements into a known structure and scaling its cell", "space_group": "P312", "cell": {"a": 7.135, "c": 7.253}, "sites": [["Cs", "1a", 0, 0, 0], ["Ge", "1d", "1/3", "2/3", 0.5], ["As", "1f", "2/3", "1/3", 0.5], ["Cl", "6l", 0.3855, 0.0179, 0.7117]]}}, "notes_on_the_results": {"notes": ["DFT reaches this structure both by itself and after a learned potential has taken the relaxation's first steps. No distortion of lower symmetry was looked for, except any that an order of spins or orbitals brings, so the crystal may be unstable against one.", "Through its 6 Cl, Ge shares edges with 3 As. Through its 6 Cl, As shares edges with 3 Ge. That count leaves out Cs.", "The formation energy is relative to bcc Cs, diamond Ge, grey As and Cl₂ molecules.", "No moments survive from a start with parallel spins.", "The band gap is indirect, from a point near k = (0.17, 0.17, 0.5) to A. The least direct gap lies at A. Here k is in the reciprocal axes of the conventional cell."], "on_the_method": {"known_error": "On compounds with a large volume per atom in our tests, it missed measured formation enthalpies by 0.06 eV per atom and volumes by 1.7% on average. Its competing phases and elements may have used any of our builds. Put on one zero, their energies agreed within 0.13 meV per atom in nine of ten, but about one magnetic run in fifty ended in another state."}}, "run_times": {"relaxation_and_ground_state": ["The learned potential PET-MAD, first guess at the structure, which DFT may not use (9 atoms): 10 s on 4 vCPUs (AMD EPYC).", "r²SCAN+rVV10 single point, 3 runs (9 atoms): from 16 s (150 k-points) to 22 s (4×4×4 k-mesh, spin-polarised) on 4 vCPUs (Intel Xeon), summing to 56 s.", "r²SCAN+rVV10 relaxation, 3 runs (9 atoms): from 14 s (3×3×3 k-mesh, 6 steps) to 16 s (3×3×3 k-mesh, 2 steps) on 4 vCPUs (Intel Xeon), summing to 46 s.", "r²SCAN+rVV10 single point with band energies, 2 runs (9 atoms, 48 k-points): 13 s (bands at 14 k-points) and 20 s (bands at 34 k-points) on 4 vCPUs (Intel Xeon).", "Together these used 9.7 vCPU-minutes."]}}